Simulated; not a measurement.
{"formula": "BaOs2O6", "space_group": "P-31m", "property": "Mössbauer parameters", "of": {"nucleus": "189Os"}, "method": {"name": "r²SCAN", "program": "dft", "known_error": "These runs use the DFT code's usual PAW data, as the ground state did."}, "notes": ["The parameters are for atoms at rest. Velocities are for the γ ray of 36.2 keV. The coupling is eQVzz, for the ground level's tabulated quadrupole moment Q of +860 mb (Stone, IAEA, INDC(NDS)-0833, 2021).", "The hyperfine field rests on the calculated magnetic order, leaves out its orbital and dipolar parts, which can be as large, and isn't given as a value. It has hardly been tested at this nucleus, and may be several times off.", "The isomer shift is against a source of ¹⁸⁹Ir, from the density at the nucleus by a straight line that is fitted to the measured shifts of 5 sites. So few sites, none of them in an alloy, make the known error itself unsure, and three of them are complex ions, which we calculated in salts of our own choice. We haven't compared this nucleus's calculated couplings with measured ones.", "Spin–orbit coupling is left out, which can move the gradients at and beside Os. In our tests it moved some heavy elements' by next to nothing, and Bi's in Bi₂Se₃ by over half.", "The gradients are those of the magnetic state, whose order, uneven filling of the orbitals or slight distortion can give a site a gradient or an asymmetry that the structure's symmetry forbids.", "The gradient at Os depends on how its open d shell is filled, which spin–orbit coupling, left out here, can change. In our tests on four salts of Fe with nearly degenerate d orbitals, the splittings were mostly 1.6 to 3 times too large.", "The remaining notes are on the crystal's structure and ground state.", "The magnetic orders were compared without spin–orbit coupling, which is strong on Os, and can change which is lowest.", "r²SCAN can choose the wrong magnetic order, or give one to a crystal that really has none."], "caution": "The crystal's structure or ground state is in some doubt; see the notes after the results.", "values": {"sites": {"Os": {"isomer_shift_mm_per_s": 0.0, "quadrupole_coupling_mm_per_s": 10.74, "Vzz_1e21_V_per_m2": 15.1, "asymmetry": 0, "Vzz_axis": "along c", "contact_hyperfine_field_T": null}}}, "structure": {"cell": {"a": 5.313, "c": 5.614}, "sites": [["Ba", "1a", 0, 0, 0], ["Os", "2d", "1/3", "2/3", 0.5], ["O", "6k", 0.3828, 0, 0.3134]], "relaxed_in": "r²SCAN", "starting_structure": "a calculated one, made by putting other elements into a structure from the Materials Project or the Crystallography Open Database and relaxing it with the learned potential PET-OMat"}, "ground_state": {"method": "r²SCAN", "program": "dft", "energy_above_hull_meV_per_atom": 36, "magnetic_order": "antiferromagnetic"}, "notes_on_the_results": {"notes": ["At Os the calculation gives a contact hyperfine field of size 122.0 T.", "By Löwdin's projections in the DFT code, Os's d orbitals hold 5.75 electrons, and dxy + dx²−y² − (dxz + dyz)/2 − dz² is +0.08, with z along the axis of Vzz. These counts move charge from anions to cations, so they compare only between sites with like neighbours, and to about 0.03 electron. A positive imbalance makes Vzz more positive, but uneven p orbitals, which aren't counted, often outweigh it.", "The remaining notes are on the crystal's structure and ground state.", "The crystal lies 36 meV per atom above another structure of this formula, one built by analogy with a form of KOs₂O₆, in space group P-1.", "Without a U, the gap in r²SCAN of a compound with moments on an open d shell can be several times too narrow."]}, "run_times": {"this_property": ["r²SCAN single point with electric field gradients (9 atoms, 300 k-points, spin-polarised): 2.5 min on 4 vCPUs (Intel Xeon).", "r²SCAN single point (9 atoms, 300 k-points, spin-polarised): 17 s on 16 vCPUs (AMD EPYC).", "Together these used 15 vCPU-minutes."]}}